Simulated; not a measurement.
{"formula": "CsSb4F13", "space_group": "I-4", "property": "spin–orbit splittings at the band edges", "method": {"name": "r²SCAN with spin–orbit coupling", "program": "dft", "known_error": "In our tests on 11 semiconductors with no atom heavier than tellurium, r²SCAN's split-off energies were typically 5% under the measured ones (in Carrier and Wei, arXiv:cond-mat/0403409), while its gaps are usually too narrow, and its spin splittings have had only one test against measurement (Sakano et al., arXiv:1205.3005)."}, "notes": ["The bands, and so the gap, were made self-consistent with spin–orbit coupling, with no atom moved.", "Coordinates of k are in the reciprocal axes of the conventional cell.", "The remaining notes are on the crystal's structure and ground state.", "The gap of a halide in r²SCAN is typically 25 to 35% too narrow, by our tests."], "structure": {"cell": {"a": 9.582, "c": 6.833}, "sites": [["Cs", "2a", 0, 0, 0], ["Sb", "8g", 0.0175, 0.3023, 0.4923], ["F", "2c", 0, 0.5, 0.25], ["F", "8g", 0.0785, 0.3663, 0.9082], ["F", "8g", 0.0771, 0.8473, 0.6417], ["F", "8g", 0.1025, 0.7611, 0.2817]], "relaxed_in": "r²SCAN", "starting_structure": "a guess, made by putting other elements into another crystal's structure, and relaxing or resizing it with learned potentials"}, "values": {"r²SCAN_gap_without_the_coupling_eV": 5.22, "r²SCAN_gap_with_the_coupling_eV": 5.17, "valence_top_at": "Γ", "conduction_bottom_at": "near k = (0.02, 0, 0.69)", "valence_spin_splitting_meV": 0, "valence_spin_splitting_coefficient_α_eV_Å": "under 0.05", "conduction_spin_splitting_meV": 1}, "ground_state": {"method": "r²SCAN", "program": "dft", "energy_above_hull_meV_per_atom": 0, "magnetic_order": "none"}, "notes_on_the_results": {"notes": ["Without the coupling, neither edge is a threefold level that lies clear of the other bands, so no split-off energy is given.", "Spins at the valence edge: the band's two branches lie within 1 meV of each other. Near Γ they have no splitting that is linear in k, or one with a coefficient under 0.05 eV Å. The fit gives about 0.016, which is too small to be resolved here.", "Spins at the conduction edge: the band's two branches lie within 1 meV of each other. The edge is a valley away from the k-points at which time reversal makes them meet, so it has no linear coefficient. Of such points the band comes nearest to the edge at the zone-boundary point k = (1, 0, 0), 6.9 meV higher, near which its branches part by 2αk, with α of 0.06 eV Å across [0 0 1] and next to nothing along it."]}, "run_times": {"this_property": ["r²SCAN+SOC single point with band energies (18 atoms, 32 k-points, with a search for the band edges over many further k-points): 77 s on 16 vCPUs (Intel Xeon)."]}}